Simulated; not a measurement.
{"formula": "BaCaPd4", "space_group": "F-43m", "property": "plasma frequency and Fermi velocity", "method": {"name": "r²SCAN", "program": "The DFT code and BoltzTraP2 26.3.1", "known_error": "In our tests on 28 metals, its plasma frequencies missed the measured ones by 13% in the median and were mostly too high, most of all in the magnets Fe and FeSn, at 1.7 and 2.6 times the measured."}, "notes": ["BoltzTraP2 interpolated the bands from 165 irreducible k-points. The sums over the Fermi surface are at 300 K, without spin–orbit coupling. The plasma frequency is Drude's, unscreened. All electrons are taken to have one mean free path λ, which isn't calculated. Correlations that make electrons heavier are left out."], "values": {"plasma_frequency_eV": 2.52, "rms_fermi_velocity_1e5_m_per_s": 4.08, "resistivity_times_mean_free_path_1e-16_ohm_m2": 36.3}, "structure": {"cell": {"a": 7.856}, "sites": [["Ba", "4a", 0, 0, 0], ["Ca", "4c", 0.25, 0.25, 0.25], ["Pd", "16e", 0.6244, 0.6244, 0.6244]], "relaxed_in": "r²SCAN", "starting_structure": "a calculated one from the Alexandria database"}, "ground_state": {"method": "r²SCAN", "program": "dft", "energy_above_hull_meV_per_atom": 47, "magnetic_order": "none"}, "run_times": {"this_property": ["r²SCAN single point with band energies, 3 runs (6 atoms, 7×7×7 k-mesh): from 6 s (bands at 35 k-points) to 37 s (bands at 165 k-points) on 4 vCPUs, summing to 68 s.", "r²SCAN single point with band energies, 2 runs (6 atoms, 7×7×7 k-mesh, bands at 320 k-points): 12 to 13 s each on 16 vCPUs (AMD EPYC).", "BoltzTraP2, band interpolation and Boltzmann transport, 3 runs (6 atoms, 5 bands): from 8 s (35 irreducible k-points) to 9 s (72 irreducible k-points) on 4 vCPUs (AMD EPYC), summing to 25 s.", "Together these used 13 vCPU-minutes."]}}